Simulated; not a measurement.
{"formula": "AgCd2AlS4", "space_group": "I-42m", "property": "phonon spectrum", "method": {"name": "harmonic phonons by finite displacements in r²SCAN", "program": "The DFT code for the forces and phonopy 4.13 for the interpolation, with our own scripts for the force constants and sums", "known_error": "In our tests of r²SCAN on insulators without moments, the highest optical frequency at Γ, without any longitudinal shift, was typically 1.3% from the measured one (91 crystals) and the entropy at 298 K 1.2% (62), with nine in ten within about 6 and 4%, but one soft polar mode was 30% too low."}, "notes": ["The force constants are from frozen waves at 4 distinct wavevectors, on a superlattice that is at least 11 Å across.", "The LO–TO splitting is from Born charges and ε∞ found by perturbation theory with r²SCAN.", "The optical frequencies at Γ are without the shift of the longitudinal modes.", "The sums over the modes are given whether or not the crystal survives to each temperature, and leave out anharmonicity and thermal expansion.", "An instability between the calculated wavevectors could be missed, as could a weak one to a uniform strain.", "The Debye temperature is that of a Debye spectrum with the same mean frequency, and can lie far from the usual one, which rests on the sound waves.", "The dispersion's lines are in the reciprocal axes of the conventional cell, and run from Γ up to the wave that doubles the primitive cell. A point with * is interpolated, which is least sure for the lowest branches, and can make a real mode imaginary. At ζ = 0 the longitudinal modes have their shift for that direction.", "Wavevectors q are in the reciprocal axes of the conventional cell.", "The remaining notes are on the crystal's structure and ground state.", "r²SCAN puts Cu's and Ag's filled d levels too high, so such a compound's gap is typically 0.6 to 1.1 eV too narrow, and can close."], "values": {"has_imaginary_modes": false, "highest_frequency_cm-1": 459, "optical_frequencies_at_gamma_cm-1": [43, 43, 59, 62, 95, 95, 154, 154, 195, 229, 244, 244, 249, 273, 278, 278, 303, 350, 418, 428, 428], "highest_longitudinal_frequency_at_gamma_cm-1": 459, "frequencies_at_zone_boundary_cm-1": {"q = (1/2, 1/2, 0)": [36, 41, 41, 42, 52, 58, 80, 82, 115, 162, 173, 203, 226, 229, 230, 250, 252, 271, 300, 305, 355, 430, 436, 440], "q = (1/2, 0, 1/2)": [39, 41, 51, 56, 60, 73, 79, 84, 106, 156, 165, 195, 224, 238, 241, 243, 267, 283, 294, 301, 350, 419, 439, 450], "q = (0, 0, 1)": [40, 40, 48, 49, 49, 50, 82, 82, 105, 172, 172, 180, 230, 239, 239, 260, 273, 277, 277, 297, 354, 433, 433, 452]}, "dispersion_cm-1": {"(ζ, 0, 0)": {"ζ = 0": [0, 0, 0, 43, 43, 59, 62, 95, 96, 154, 168, 195, 229, 244, 245, 249, 273, 278, 297, 303, 350, 418, 428, 459], "ζ = 1/4*": [27, 32, 45, 46, 56, 62, 66, 90, 93, 154, 167, 199, 223, 242, 246, 246, 269, 279, 298, 302, 350, 417, 433, 456], "ζ = 1/2*": [38, 48, 48, 51, 64, 74, 79, 83, 102, 156, 167, 196, 224, 239, 242, 244, 267, 282, 292, 303, 350, 420, 439, 449], "ζ = 3/4*": [41, 45, 49, 53, 58, 59, 78, 85, 108, 165, 171, 184, 228, 239, 243, 249, 268, 281, 283, 300, 352, 430, 439, 445], "ζ = 1": [40, 40, 48, 49, 49, 50, 82, 82, 105, 172, 172, 180, 230, 239, 239, 260, 273, 277, 277, 297, 354, 433, 433, 452]}, "(ζ, ζ, 0)": {"ζ = 0": [0, 0, 0, 43, 43, 59, 62, 95, 96, 154, 168, 195, 229, 244, 245, 249, 273, 278, 297, 303, 350, 418, 428, 459], "ζ = 1/8*": [20, 26, 42, 42, 46, 62, 63, 91, 96, 157, 163, 197, 227, 242, 247, 248, 270, 278, 299, 302, 350, 418, 430, 457], "ζ = 1/4*": [35, 41, 41, 47, 60, 73, 76, 79, 98, 157, 164, 202, 223, 235, 242, 251, 263, 276, 301, 303, 351, 420, 435, 451], "ζ = 3/8*": [37, 43, 43, 47, 55, 63, 79, 82, 108, 158, 170, 203, 224, 228, 236, 252, 254, 273, 300, 305, 353, 425, 438, 443], "ζ = 1/2": [36, 41, 41, 42, 52, 58, 80, 82, 115, 162, 173, 203, 226, 229, 230, 250, 252, 271, 300, 305, 355, 430, 436, 440]}, "(0, 0, ζ)": {"ζ = 0": [0, 0, 0, 43, 43, 59, 62, 95, 95, 154, 154, 213, 244, 244, 244, 249, 273, 278, 278, 303, 350, 428, 428, 453], "ζ = 1/4*": [15, 15, 31, 43, 43, 61, 61, 93, 93, 157, 157, 209, 240, 244, 244, 253, 273, 278, 278, 302, 350, 429, 429, 452], "ζ = 1/2*": [28, 28, 45, 45, 48, 56, 75, 89, 89, 163, 163, 198, 235, 242, 242, 257, 272, 277, 277, 300, 352, 431, 431, 452], "ζ = 3/4*": [37, 37, 47, 47, 50, 51, 84, 84, 96, 169, 169, 186, 231, 240, 240, 259, 273, 277, 277, 298, 353, 433, 433, 452], "ζ = 1": [40, 40, 48, 49, 49, 50, 82, 82, 105, 172, 172, 180, 230, 239, 239, 260, 273, 277, 277, 297, 354, 433, 433, 452]}}, "density_of_states": {"bin_width_cm-1": 25, "percent_of_modes": [0, 15, 11, 9, 3, 0, 8, 3, 3, 13, 6, 7, 5, 1, 4, 0, 2, 9, 1]}, "mean_frequency_cm-1": 201, "mean_frequency_by_element_cm-1": {"Ag": 66, "Cd": 97, "Al": 329, "S": 255}, "debye_temperature_of_the_mean_frequency_K": 386, "widest_gap_cm-1": 61, "branch_groups": [{"branches": 9, "range_cm-1": [0, 115], "kinetic_energy_percent": {"Cd": 55, "Ag": 30, "S": 13}}, {"branches": 2, "range_cm-1": [154, 173], "kinetic_energy_percent": {"S": 59, "Al": 23, "Ag": 11}}, {"branches": 1, "range_cm-1": [180, 213], "kinetic_energy_percent": {"S": 49, "Al": 29, "Cd": 21}}, {"branches": 8, "range_cm-1": [221, 305], "kinetic_energy_percent": {"S": 87}}, {"branches": 1, "range_cm-1": [349, 356], "kinetic_energy_percent": {"S": 98}}, {"branches": 3, "range_cm-1": [417, 459], "kinetic_energy_percent": {"Al": 60, "S": 40}}], "zero_point_energy_meV_per_atom": 37.4, "vibrational_free_energy_meV_per_atom": {"50 K": 36, "100 K": 31, "200 K": 11, "298 K": -19, "600 K": -154, "1000 K": -391}, "vibrational_entropy_J_per_K_mol_atoms": {"50 K": 5.9, "100 K": 13.4, "200 K": 25.3, "298 K": 33.9, "600 K": 50.4, "1000 K": 62.9}, "isochoric_heat_capacity_J_per_K_mol_atoms": {"50 K": 8.0, "100 K": 13.9, "200 K": 20.2, "298 K": 22.5, "600 K": 24.3, "1000 K": 24.7}, "isochoric_specific_heat_at_298_K_J_per_g_K": 0.369, "mean_on_site_force_constant_N_per_m": {"Ag": 41, "Cd": 95, "Al": 201, "S": 140}, "rms_displacement_along_one_axis_at_298_K_Å": {"Ag": 0.17, "Cd": 0.13, "Al": 0.102, "S": 0.114}, "rms_displacement_along_one_axis_at_0_K_Å": {"Ag": 0.055, "Cd": 0.047, "Al": 0.052, "S": 0.053}, "rms_displacement_by_axis_at_298_K_Å": {"Ag": {"c": 0.183, "perpendicular to c": 0.163}, "Cd": {"c": 0.133, "perpendicular to c": 0.128}, "Al": {"c": 0.1, "perpendicular to c": 0.103}, "S": {"c": 0.117, "perpendicular to c": 0.112}}}, "structure": {"cell": {"a": 5.818, "c": 10.997}, "sites": [["Ag", "2a", 0, 0, 0], ["Cd", "4d", 0, 0.5, 0.25], ["Al", "2b", 0, 0, 0.5], ["S", "8i", 0.2271, 0.2271, 0.3843]], "relaxed_in": "r²SCAN", "starting_structure": "a calculated one, made by putting other elements into a structure from the Materials Project or the Crystallography Open Database and relaxing it with the learned potential PET-OMat"}, "ground_state": {"method": "r²SCAN", "program": "dft", "energy_above_hull_meV_per_atom": 0, "magnetic_order": "none"}, "notes_on_the_results": {"notes": ["The zone's boundary is listed only where a wave doubles the cell. The softest mode there has 46% of its kinetic energy on Ag, 38% on Cd and 16% on S. Ag moves furthest."]}, "run_times": {"this_property": ["r²SCAN single point, 11 runs (8 atoms, 128 k-points): 11 to 21 s each on 4 vCPUs (AMD EPYC), summing to 3.0 min.", "r²SCAN single point, 24 runs (16 atoms, 64 k-points): 11 to 17 s each on 16 vCPUs (AMD EPYC), summing to 5.3 min.", "r²SCAN DFPT permittivity and Born charges with their ground state (8 atoms, 75 k-points, further k-points of its own for the field's response): 33 s on 4 vCPUs (AMD EPYC).", "phonopy, phonon spectrum and thermal properties from given force constants (8 atoms): 2 s on 4 vCPUs (Intel Xeon).", "phonopy, phonon density of states from given force constants (8 atoms): 1 s on 4 vCPUs (Intel Xeon).", "phonopy, phonon dispersion from given force constants (8 atoms): 1 s on 4 vCPUs (Intel Xeon).", "Together these used 1.7 vCPU-hours."]}}